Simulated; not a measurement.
{"formula": "ThRu3C", "space_group": "Pm-3m", "property": "Bader charges", "method": {"name": "r²SCAN, with Bader's analysis of the density", "program": "our DFT code", "known_error": "In our tests on over 100 crystals, our DFT code's and VASP's mean charges of an element differed by 0.01 e in the median, and by about 0.3 e at most, in perchlorates, where our DFT code's match a calculation with all the electrons."}, "notes": ["A Bader charge is not an oxidation state: in a salt it's usually smaller, and in an alloy it also counts how the atoms share the space.", "Our own script averages the atoms' charges, and gives any maximum of the density on a bond between two like atoms of a non-metal or metalloid to those atoms.", "Electrons between the atoms, as in an electride, count as an atom's unless the density has a maximum there.", "The values leave out spin–orbit coupling."], "values": {"mean_charges_e": {"Th": 1.69, "Ru": -0.21, "C": -1.06}, "mean_basin_volumes_Å3": {"Th": 18.4, "Ru": 15.9, "C": 8.3}}, "structure": {"cell": {"a": 4.21}, "sites": [["Th", "1a", 0, 0, 0], ["Ru", "3c", 0, 0.5, 0.5], ["C", "1b", 0.5, 0.5, 0.5]], "relaxed_in": "r²SCAN", "starting_structure": "a calculated one from the Materials Project"}, "ground_state": {"method": "r²SCAN", "program": "our DFT code", "energy_above_hull_meV_per_atom": 0, "magnetic_order": "none"}, "run_times": {"this_property": ["Our DFT code, r²SCAN single point with Bader charges (5 atoms, 1,372 k-points): 7 s on 4 vCPUs (AMD EPYC)."]}}